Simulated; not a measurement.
{"formula": "BaZrSiO5", "space_group": "C2/c", "property": "relaxed structure and formation energy", "method": {"name": "r²SCAN", "program": "dft", "known_error": "On oxides and halides in our tests, it missed measured formation enthalpies by 0.07 eV per atom and volumes by 1% on average. Its competing phases and elements may have used any of our builds. Put on one zero, their energies agreed within 0.13 meV per atom in nine of ten, but about one magnetic run in fifty ended in another state."}, "notes": ["A learned potential took the relaxation's first steps, and DFT finished it. No distortion of lower symmetry was looked for, except any that an order of spins or orbitals brings, so the crystal may be unstable against one.", "The hull is built from a list of measured and predicted phases of these elements, in the same method. Most of those were relaxed by a learned potential and then loosely by DFT, which in a few left the potential's cell as it was.", "In our tests the cohesive energies of 22 transition metals missed by 0.4 eV per atom on average, and a compound carries its elements' errors in proportion.", "A label such as O1 counts that element's sites, in the structure's order.", "The formation energy is relative to bcc Ba, ω-Zr (lower in r²SCAN than its usual form), diamond Si and O₂ molecules.", "Our list of phases has no other structure of this formula, so none was compared.", "The gap in r²SCAN is typically 20 to 30% too narrow, by our tests."], "structure": {"cell": {"a": 7.049, "b": 9.432, "c": 7.565, "beta": 113.78}, "sites": [["Ba", "4e", 0, 0.335, 0.25], ["Zr", "4a", 0, 0, 0], ["Si", "4e", 0, 0.6879, 0.25], ["O", "4e", 0, 0.0684, 0.25], ["O", "8f", 0.0854, 0.2103, 0.6199], ["O", "8f", 0.1847, 0.4172, 0.8939]], "relaxed_in": "r²SCAN", "before_relaxation": {"source": "a calculated one from the Alexandria database", "space_group": "C2/c", "cell": {"a": 7.141, "b": 9.524, "c": 7.681, "beta": 113.96}, "sites": [["Ba", "4e", 0, 0.3344, 0.25], ["Zr", "4a", 0, 0, 0], ["Si", "4e", 0, 0.6872, 0.25], ["O", "4e", 0, 0.0671, 0.25], ["O", "8f", 0.084, 0.2113, 0.6194], ["O", "8f", 0.1849, 0.4184, 0.892]]}}, "values": {"formation_energy_eV_per_atom": -3.385, "energy_above_hull_meV_per_atom": 45, "cohesive_energy_eV_per_atom": 6.71, "band_gap_eV": 4.55, "gap_is_direct": false, "least_direct_gap_eV": 4.7, "density_g_per_cm3": 4.86, "volume_Å3_per_atom": 14.38, "magnetic_order": "none", "dimensions_of_bonding": 3, "is_polar": false, "nearest_neighbours_Å": {"Si–O": 1.65, "Zr–O": 2.0, "Ba–O": 2.51}, "neighbours": {"Ba": "9 O (7 at 2.51 to 2.87 and 2 at 3.52 Å) and 1 Si at 3.33 Å [2 more O at 3.71 Å]", "Zr": "6 O (2 at 2.00, 2 at 2.16 and 2 at 2.18 Å) [ZrO₆ octahedron, angles 84 to 96°]", "Si": "4 O at 1.65 Å [SiO₄ tetrahedron]", "O1": "2 Zr at 2.00 Å (142° apart) and 1 Ba at 2.51 Å", "O2": "1 Si at 1.65 Å, 1 Zr at 2.16 Å (Si–O–Zr 133°) and 2 Ba at 2.72 and 2.87 Å", "O3": "1 Si at 1.65 Å, 1 Zr at 2.18 Å (Si–O–Zr 151°) and 2 Ba at 2.68 and 3.52 Å"}, "shortest_distances_of_other_pairs_Å": {"Zr–Si": 3.5, "Ba–Zr": 3.61, "Zr–Zr": 3.78}, "lowest_mixture_of_other_formulas": [{"formula": "BaSiO3", "space_group": "C2/c", "share_of_atoms": 0.625, "formation_energy_eV_per_atom": -3.243, "structure_is_from": "the Materials Project"}, {"formula": "ZrO2", "space_group": "P2_1/c", "share_of_atoms": 0.375, "formation_energy_eV_per_atom": -3.742, "structure_is_from": "the Materials Project"}], "energy_above_that_mixture_meV_per_atom": 45}, "notes_on_the_results": {"notes": ["Through its 9 O, Ba shares edges with 4 Ba, 4 Zr and 3 Si, and corners with 2 Zr and 2 Si. Through its 6 O, Zr shares edges with 4 Ba, and corners with 2 Ba, 2 Zr (Zr–O–Zr 142°) and 4 Si. Through its 4 O, Si shares edges with 3 Ba, and corners with 2 Ba and 4 Zr.", "No moments survive from a start with parallel spins.", "The band gap is indirect, from a point near k = (0.47, 0.01, −0.09) to Γ. The least direct gap lies at Γ. Here k is in the reciprocal axes of the conventional cell."]}, "run_times": {"relaxation_and_ground_state": ["The learned potential PET-MAD, first guess at the structure, which DFT may not use (16 atoms): 22 s on 4 vCPUs (AMD EPYC).", "r²SCAN single point (16 atoms, 45 k-points, spin-polarised): 20 s on 4 vCPUs (AMD EPYC).", "r²SCAN single point (16 atoms, 180 k-points): 10 s on 16 vCPUs (AMD EPYC).", "r²SCAN relaxation (16 atoms, 45 k-points, 5 steps): 7 s on 16 vCPUs (AMD EPYC).", "r²SCAN single point with band energies, 2 runs (16 atoms, 45 k-points): 8 s (bands at 48 k-points) and 11 s (bands at 119 k-points) on 16 vCPUs (AMD EPYC).", "r²SCAN single point with band energies (16 atoms, 45 k-points, bands at 17 k-points): 15 s on 4 vCPUs (AMD EPYC).", "Together these used 13 vCPU-minutes."]}}